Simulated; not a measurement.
{"formula": "C13H13FO4", "space_group": "P2_1", "property": "electric field gradients and quadrupole couplings", "method": {"name": "r²SCAN+rVV10", "program": "dft", "known_error": "In our tests on 74 crystals, 83 quadrupole couplings of various elements lay typically 10% from the measured ones, and within 25% four times in five, though small ones can be far off."}, "notes": ["The gradients are for atoms at rest. Vzz is the tensor's principal value of largest size. A coupling is the size of eQVzz/h, for the isotope's tabulated quadrupole moment Q (Stone, IAEA, INDC(NDS)-0833, 2021). A site's number counts its element's sites in the structure's order.", "Our tests had no ²H. Where water or a CH₃, NH₃ or NH₄ group turns, a measured coupling is an average, and can be far smaller.", "The remaining notes are on the crystal's structure and ground state.", "In a crystal of molecules, the gap in r²SCAN+rVV10 was typically 35 to 45% narrower than by G₀W₀ in our tests."], "caution": "Some of these results are doubtful; see the notes after them.", "structure": {"cell": {"a": 6.086, "b": 10.53, "c": 8.704, "beta": 106.78}, "sites": [["C", "2a", 0.0256, 0, 0.2032], ["C", "2a", 0.023, 0.6995, 0.4383], ["C", "2a", 0.0298, 0.5552, 0.2137], ["C", "2a", 0.0439, 0.9805, 0.0348], ["C", "2a", 0.1192, 0.7932, 0.5504], ["C", "2a", 0.139, 0.656, 0.3324], ["C", "2a", 0.1482, 0.3974, 0.071], ["C", "2a", 0.221, 0.5043, 0.7891], ["C", "2a", 0.3334, 0.8428, 0.5567], ["C", "2a", 0.355, 0.7051, 0.3396], ["C", "2a", 0.371, 0.4115, 0.024], ["C", "2a", 0.3718, 0.6029, 0.8985], ["C", "2a", 0.4515, 0.7981, 0.4522], ["H", "2a", 0.0258, 0.8264, 0.6316], ["H", "2a", 0.1116, 0.9212, 0.2779], ["H", "2a", 0.1019, 0.2969, 0.0659], ["H", "2a", 0.1337, 0.0245, 0.768], ["H", "2a", 0.1432, 0.1596, 0.5665], ["H", "2a", 0.2132, 0.9412, 0.0404], ["H", "2a", 0.2265, 0.5095, 0.6652], ["H", "2a", 0.2736, 0.6854, 0.9168], ["H", "2a", 0.3813, 0.3369, 0.5413], ["H", "2a", 0.4106, 0.9171, 0.6412], ["H", "2a", 0.4443, 0.6704, 0.2568], ["H", "2a", 0.5023, 0.3457, 0.0907], ["H", "2a", 0.5153, 0.6319, 0.8547], ["O", "2a", 0.0128, 0.0967, 0.9465], ["O", "2a", 0.1768, 0.4466, 0.2283], ["O", "2a", 0.3239, 0.3867, 0.858], ["O", "2a", 0.4609, 0.5362, 0.0476], ["F", "2a", 0.1422, 0.1114, 0.2666]], "relaxed_in": "r²SCAN+rVV10", "starting_structure": "a measured one from the Crystallography Open Database"}, "values": {"sites": {"C1": {"Vzz_1e21_V_per_m2": 5.47, "asymmetry": 0.25}, "C2": {"Vzz_1e21_V_per_m2": 3.13, "asymmetry": 0.14}, "C3": {"Vzz_1e21_V_per_m2": 3.71, "asymmetry": 0.98}, "C4": {"Vzz_1e21_V_per_m2": 3.7, "asymmetry": 0.13}, "C5": {"Vzz_1e21_V_per_m2": 3.09, "asymmetry": 0.04}, "C6": {"Vzz_1e21_V_per_m2": 2.41, "asymmetry": 0.56}, "C7": {"Vzz_1e21_V_per_m2": 3.74, "asymmetry": 0.36}, "C8": {"Vzz_1e21_V_per_m2": 3.85, "asymmetry": 0.24}, "C9": {"Vzz_1e21_V_per_m2": 3.25, "asymmetry": 0.07}, "C10": {"Vzz_1e21_V_per_m2": 3.31, "asymmetry": 0.1}, "C11": {"Vzz_1e21_V_per_m2": 3.65, "asymmetry": 0.99}, "C12": {"Vzz_1e21_V_per_m2": 4.14, "asymmetry": 0.2}, "C13": {"Vzz_1e21_V_per_m2": 3.11, "asymmetry": 0.09}, "H1": {"Vzz_1e21_V_per_m2": 2.77, "asymmetry": 0.06, "isotope": "2H", "quadrupole_coupling_size_MHz": 0.191, "highest_NQR_line_MHz": 0.146}, "H2": {"Vzz_1e21_V_per_m2": 2.61, "asymmetry": 0.05, "isotope": "2H", "quadrupole_coupling_size_MHz": 0.181, "highest_NQR_line_MHz": 0.138}, "H3": {"Vzz_1e21_V_per_m2": 2.57, "asymmetry": 0.03, "isotope": "2H", "quadrupole_coupling_size_MHz": 0.177, "highest_NQR_line_MHz": 0.134}, "H4": {"Vzz_1e21_V_per_m2": 2.49, "asymmetry": 0.02, "isotope": "2H", "quadrupole_coupling_size_MHz": 0.172, "highest_NQR_line_MHz": 0.13}, "H5": {"Vzz_1e21_V_per_m2": 2.85, "asymmetry": 0.06, "isotope": "2H", "quadrupole_coupling_size_MHz": 0.197, "highest_NQR_line_MHz": 0.151}, "H6": {"Vzz_1e21_V_per_m2": 2.56, "asymmetry": 0.04, "isotope": "2H", "quadrupole_coupling_size_MHz": 0.177, "highest_NQR_line_MHz": 0.134}, "H7": {"Vzz_1e21_V_per_m2": 2.7, "asymmetry": 0.04, "isotope": "2H", "quadrupole_coupling_size_MHz": 0.187, "highest_NQR_line_MHz": 0.142}, "H8": {"Vzz_1e21_V_per_m2": 2.71, "asymmetry": 0.03, "isotope": "2H", "quadrupole_coupling_size_MHz": 0.187, "highest_NQR_line_MHz": 0.142}, "H9": {"Vzz_1e21_V_per_m2": 2.91, "asymmetry": 0.05, "isotope": "2H", "quadrupole_coupling_size_MHz": 0.201, "highest_NQR_line_MHz": 0.153}, "H10": {"Vzz_1e21_V_per_m2": 2.85, "asymmetry": 0.04, "isotope": "2H", "quadrupole_coupling_size_MHz": 0.197, "highest_NQR_line_MHz": 0.15}, "H11": {"Vzz_1e21_V_per_m2": 2.79, "asymmetry": 0.05, "isotope": "2H", "quadrupole_coupling_size_MHz": 0.193, "highest_NQR_line_MHz": 0.147}, "H12": {"Vzz_1e21_V_per_m2": 2.68, "asymmetry": 0.03, "isotope": "2H", "quadrupole_coupling_size_MHz": 0.185, "highest_NQR_line_MHz": 0.14}, "H13": {"Vzz_1e21_V_per_m2": 2.64, "asymmetry": 0.05, "isotope": "2H", "quadrupole_coupling_size_MHz": 0.183, "highest_NQR_line_MHz": 0.139}, "O1": {"Vzz_1e21_V_per_m2": -18.9, "asymmetry": 0.82, "Vzz_axis": "at 89° to its shortest bond (to C)", "isotope": "17O", "quadrupole_coupling_size_MHz": 11.7, "highest_NQR_line_MHz": 3.19}, "O2": {"Vzz_1e21_V_per_m2": -19.1, "asymmetry": 0.93, "Vzz_axis": "at 89° to its shortest bond (to C)", "isotope": "17O", "quadrupole_coupling_size_MHz": 11.8, "highest_NQR_line_MHz": 3.16}, "O3": {"Vzz_1e21_V_per_m2": -18.7, "asymmetry": 0.82, "Vzz_axis": "at 89° to its shortest bond (to C)", "isotope": "17O", "quadrupole_coupling_size_MHz": 11.6, "highest_NQR_line_MHz": 3.15}, "O4": {"Vzz_1e21_V_per_m2": -19.3, "asymmetry": 0.92, "Vzz_axis": "at 89° to its shortest bond (to C)", "isotope": "17O", "quadrupole_coupling_size_MHz": 12.0, "highest_NQR_line_MHz": 3.21}, "F": {"Vzz_1e21_V_per_m2": 28.4, "asymmetry": 0.03}}}, "ground_state": {"method": "r²SCAN+rVV10", "program": "dft", "energy_above_hull_meV_per_atom": 269, "magnetic_order": "none"}, "notes_on_the_results": {"notes": ["By Löwdin's projections, O1's p orbital along the axis of Vzz holds 1.88 electrons, and the two across it 1.42 each on average; O2's p orbital along the axis of Vzz holds 1.89 electrons, and the two across it 1.42 each on average; O4's p orbital along the axis of Vzz holds 1.89 electrons, and the two across it 1.43 each on average. These counts move charge from anions to cations, so they compare only between sites with like neighbours, and to about 0.03 electron. In our tests such counts followed large changes of a gradient, but not always those of about 10%.", "Where the asymmetry is near 1, Vzz's sign and axis say little.", "The remaining notes are on the crystal's structure and ground state.", "Its volume ends 5% smaller than in the measured structure from which it began. The calculation leaves out thermal and zero-point expansion."]}, "run_times": {"this_property": ["r²SCAN+rVV10 single point with electric field gradients (62 atoms, 72 k-points): 21 s on 16 vCPUs (AMD EPYC).", "r²SCAN+rVV10 single point (62 atoms, 72 k-points): 44 s on 16 vCPUs (AMD EPYC).", "Together these used 17 vCPU-minutes."]}}